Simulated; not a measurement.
{"formula": "Cu2PdSn", "space_group": "Pmmn", "property": "Mössbauer parameters", "of": {"nucleus": "119Sn"}, "method": {"name": "r²SCAN", "program": "dft", "known_error": "In our tests its isomer shifts missed 27 measured ones by 0.12 mm/s on average, and its splittings were typically a quarter off, and too large for tin(II)."}, "notes": ["The parameters are for atoms at rest. Velocities are for the γ ray of 23.87 keV. The splitting has the sign of eQVzz, for the excited level's tabulated quadrupole moment Q of −132 mb (Stone, IAEA, INDC(NDS)-0833, 2021).", "The isomer shift is against CaSnO₃ or SnO₂, from the density at the nucleus by a straight line that is fitted to the measured shifts of 27 sites. How well it ranks similar crystals hasn't been tested.", "Spin–orbit coupling is left out, which can move the gradients at and beside Sn. In our tests it moved some heavy elements' by next to nothing, and Bi's in Bi₂Se₃ by over half."], "structure": {"origin_choice": 2, "cell": {"a": 4.411, "b": 5.515, "c": 4.832}, "sites": [["Cu", "4e", 0.25, 0.0019, 0.1506], ["Pd", "2a", 0.25, 0.25, 0.663], ["Sn", "2b", 0.25, 0.75, 0.6712]], "relaxed_in": "r²SCAN", "starting_structure": "a calculated one from the Open Quantum Materials Database"}, "values": {"sites": {"Sn": {"isomer_shift_mm_per_s": 1.54, "quadrupole_splitting_mm_per_s": -0.32, "Vzz_1e21_V_per_m2": 3.72, "asymmetry": 0.57, "Vzz_axis": "along c"}}}, "ground_state": {"method": "r²SCAN", "program": "dft", "energy_above_hull_meV_per_atom": 75, "magnetic_order": "none"}, "notes_on_the_results": {"notes": ["By Löwdin's projections, Sn's valence shell holds 1.46 s and 3.15 p electrons, of which the p orbital along the axis of Vzz holds 1.05 electrons, and the two across it 1.05 each on average. These counts move charge from anions to cations, so they compare only between sites with like neighbours, and to about 0.03 electron. In our tests an imbalance of under 0.2 electron followed the gradient poorly. In a few test crystals an s electron was worth about +3.6 mm/s of shift, and a p electron −0.4."]}, "run_times": {"this_property": ["r²SCAN single point with electric field gradients, 2 runs (8 atoms): 13 s (1,584 k-points) and 30 s (3,388 k-points) on 16 vCPUs (AMD EPYC).", "r²SCAN single point (8 atoms, 756 k-points): 45 s on 4 vCPUs (AMD EPYC).", "Together these used 14 vCPU-minutes."]}}